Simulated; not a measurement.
{"formula": "CaPt7Sb2P2", "space_group": "I4/mmm", "property": "Mössbauer parameters", "of": {"nucleus": "121Sb"}, "method": {"name": "r²SCAN", "program": "dft", "known_error": "In our tests its isomer shifts missed 16 measured ones by 0.5 mm/s on average, and its quadrupole couplings missed 83 measured ones of various elements, three of them Sb's, by 10% in the median."}, "notes": ["The parameters are for atoms at rest. Velocities are for the γ ray of 37.13 keV. The coupling is eQVzz, for the ground level's tabulated quadrupole moment Q of −543 mb (Stone, IAEA, INDC(NDS)-0833, 2021).", "The isomer shift is against InSb, from the density at the nucleus by a straight line that is fitted to the measured shifts of 16 sites. In our tests that line put InSb itself at +0.47 mm/s, and not at zero. How well it ranks similar crystals hasn't been tested.", "Spin–orbit coupling is left out, which can move the gradients at and beside Pt and Sb. In our tests it moved some heavy elements' by next to nothing, and Bi's in Bi₂Se₃ by over half."], "structure": {"cell": {"a": 3.927, "c": 29.393}, "sites": [["Ca", "2a", 0, 0, 0], ["Pt", "2b", 0, 0, 0.5], ["Pt", "4e", 0, 0, 0.303], ["Pt", "8g", 0, 0.5, 0.0756], ["Sb", "4e", 0, 0, 0.2114], ["P", "4e", 0, 0, 0.3815]], "relaxed_in": "r²SCAN", "starting_structure": "a calculated one from the Alexandria database"}, "values": {"sites": {"Sb": {"isomer_shift_mm_per_s": -1.26, "quadrupole_coupling_mm_per_s": 5.73, "Vzz_1e21_V_per_m2": -13.1, "asymmetry": 0, "Vzz_axis": "along c (towards a neighbouring Pt)"}}}, "ground_state": {"method": "r²SCAN", "program": "dft", "energy_above_hull_meV_per_atom": 65, "magnetic_order": "none"}, "notes_on_the_results": {"notes": ["By Löwdin's projections, Sb's valence shell holds 1.78 s and 3.17 p electrons, of which the p orbital along the axis of Vzz holds 1.11 electrons, and the two across it 1.03 each on average. These counts move charge from anions to cations, so they compare only between sites with like neighbours, and to about 0.03 electron. In our tests an imbalance of under 0.2 electron followed the gradient poorly. In a few test crystals an s electron was worth about −19 mm/s of shift, and a p electron +1."]}, "run_times": {"this_property": ["r²SCAN single point with electric field gradients (12 atoms, 1,024 k-points): 13 s on 16 vCPUs (AMD EPYC).", "r²SCAN single point with electric field gradients (12 atoms, 400 k-points): 19 s on 4 vCPUs (AMD EPYC).", "r²SCAN single point (12 atoms, 400 k-points): 29 s on 4 vCPUs (AMD EPYC).", "Together these used 6.7 vCPU-minutes."]}}